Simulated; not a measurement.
{"formula": "K2UF6", "space_group": "P-62m", "property": "phonon spectrum", "method": {"name": "harmonic phonons by finite displacements in r²SCAN+U", "program": "The DFT code for the forces and phonopy 4.13 for the interpolation, with our own scripts for the force constants and sums", "known_error": "In our tests of r²SCAN on magnetic insulators, mostly with a U, the highest optical frequency at Γ, without any longitudinal shift, was typically 1% from the measured one and at worst 35% (17 crystals), and the entropy, which lacks the spins' part, up to 22% too low (4)."}, "notes": ["The force constants are from frozen waves at 4 distinct wavevectors, on a superlattice that is at least 7 Å across.", "The LO–TO splitting is from Born charges and ε∞ found by perturbation theory with PBEsol+U, on the crystal as relaxed in PBEsol+U, with a U of 4 eV on uranium, so the longitudinal modes and the highest frequency are less sure than the rest.", "On a superlattice under 10 Å across the displacements may be off by 5% or more, since it has few of the long waves on which they rest.", "The sums over the modes are given whether or not the crystal survives to each temperature, and leave out anharmonicity, thermal expansion and the spins' part.", "An instability between the calculated wavevectors could be missed, as could a weak one to a uniform strain.", "The Debye temperature is that of a Debye spectrum with the same mean frequency, and can lie far from the usual one, which rests on the sound waves.", "The dispersion's lines are in the reciprocal axes of the conventional cell, and run from Γ up to the wave that doubles the primitive cell. A point with * is interpolated, which is least sure for the lowest branches, and can make a real mode imaginary. At ζ = 0 the longitudinal modes have their shift for that direction. On a superlattice under 10 Å across, a low mode with * can be off by half or more, as one was in our test of HfVGe.", "The vibrations are calculated without spin–orbit coupling, which can shift them with such heavy atoms.", "The remaining notes are on the crystal's structure and ground state.", "The ground state's moments on uranium are the spins alone, without the orbital moments that spin–orbit coupling brings. The real moments on uranium, and their order, may be quite different, or they may vanish.", "In our tests on UO₂, CeO₂ and CeF₃, the gap in r²SCAN+U was about 1 to 3 eV too narrow (against the measured gaps in Chen and Kaltsoyannis, J. Phys. Chem. C 126, 11426, 2022; Lukens et al., Chemical Science, 2023; and Itoh et al., Journal of Luminescence, 2009).", "With spin–orbit coupling a gap in r²SCAN+U is usually too narrow, so it needn't be nearer the real one than the gap without.", "r²SCAN+U can choose the wrong magnetic order, or give one to a crystal that really has none."], "structure": {"cell": {"a": 6.548, "c": 3.713}, "sites": [["K", "2c", "1/3", "2/3", 0], ["U", "1b", 0, 0, 0.5], ["F", "3f", 0.2272, 0, 0], ["F", "3g", 0.6536, 0, 0.5]], "relaxed_in": "r²SCAN+U (U = 1 eV on uranium)", "starting_structure": "a measured one from the Crystallography Open Database"}, "values": {"has_imaginary_modes": false, "highest_frequency_cm-1": 462, "optical_frequencies_at_gamma_cm-1": [75, 84, 136, 157, 157, 158, 162, 162, 189, 189, 191, 191, 275, 276, 276, 287, 288, 288, 328, 328, 341, 341, 350, 456], "frequencies_at_zone_boundary_cm-1": {"M": [39, 46, 70, 76, 77, 94, 133, 156, 159, 171, 174, 184, 187, 189, 214, 266, 278, 280, 284, 290, 291, 321, 341, 353, 375, 424, 462], "L": [78, 91, 115, 117, 122, 129, 129, 134, 139, 149, 164, 173, 178, 182, 245, 250, 261, 270, 281, 289, 311, 332, 341, 342, 348, 380, 461], "A": [91, 91, 115, 115, 120, 120, 122, 136, 155, 155, 167, 175, 182, 182, 237, 263, 265, 265, 287, 287, 307, 329, 329, 345, 345, 392, 456]}, "dispersion_cm-1": {"(ζ, 0, 0)": {"ζ = 0": [0, 0, 0, 75, 84, 136, 157, 157, 158, 162, 177, 189, 191, 191, 194, 275, 276, 276, 287, 288, 311, 328, 330, 341, 350, 439, 456], "ζ = 1/4*": [26, 31, 51, 75, 81, 114, 143, 156, 158, 168, 176, 187, 189, 190, 204, 270, 277, 278, 286, 288, 301, 323, 341, 343, 367, 430, 460], "ζ = 1/2": [39, 46, 70, 76, 77, 94, 133, 156, 159, 171, 174, 184, 187, 189, 214, 266, 278, 280, 284, 290, 291, 321, 341, 353, 375, 424, 462]}, "(ζ, ζ, 0)": {"ζ = 0": [0, 0, 0, 75, 84, 136, 157, 157, 158, 162, 177, 189, 191, 191, 194, 275, 276, 276, 287, 288, 311, 328, 330, 341, 350, 439, 456], "ζ = 1/3*": [42, 61, 61, 76, 76, 79, 147, 155, 155, 159, 188, 188, 188, 198, 198, 265, 279, 279, 284, 289, 289, 325, 325, 368, 401, 401, 460], "ζ = 1/2": [39, 46, 70, 76, 77, 94, 133, 156, 159, 171, 174, 184, 187, 189, 214, 266, 278, 280, 284, 290, 291, 321, 341, 353, 375, 424, 462]}, "(0, 0, ζ)": {"ζ = 0": [0, 0, 0, 75, 85, 136, 157, 157, 162, 162, 189, 189, 191, 191, 258, 275, 276, 276, 288, 288, 328, 328, 341, 341, 350, 404, 456], "ζ = 1/4*": [49, 49, 101, 102, 129, 135, 135, 153, 153, 153, 165, 165, 194, 194, 259, 260, 266, 266, 290, 290, 324, 330, 330, 342, 342, 407, 452], "ζ = 1/2": [91, 91, 115, 115, 120, 120, 122, 136, 155, 155, 167, 175, 182, 182, 237, 263, 265, 265, 287, 287, 307, 329, 329, 345, 345, 392, 456]}}, "density_of_states": {"bin_width_cm-1": 25, "percent_of_modes": [0, 2, 4, 6, 8, 10, 12, 8, 2, 3, 9, 10, 3, 10, 3, 3, 1, 0, 4]}, "mean_frequency_cm-1": 222, "mean_frequency_by_element_cm-1": {"K": 139, "U": 131, "F": 265}, "debye_temperature_of_the_mean_frequency_K": 426, "widest_gap_cm-1": 13, "branch_groups": [{"branches": 26, "range_cm-1": [0, 439], "kinetic_energy_percent": {"F": 65, "K": 23, "U": 12}}, {"branches": 1, "range_cm-1": [452, 462], "kinetic_energy_percent": {"F": 98}}], "zero_point_energy_meV_per_atom": 41.3, "vibrational_free_energy_meV_per_atom": {"50 K": 41, "100 K": 38, "200 K": 24, "298 K": -1, "600 K": -117, "1000 K": -330}, "vibrational_entropy_J_per_K_mol_atoms": {"50 K": 2.4, "100 K": 8.3, "200 K": 19.6, "298 K": 28.1, "600 K": 44.5, "1000 K": 57.0}, "isochoric_heat_capacity_J_per_K_mol_atoms": {"50 K": 5.0, "100 K": 12.4, "200 K": 19.8, "298 K": 22.3, "600 K": 24.2, "1000 K": 24.7}, "isochoric_specific_heat_at_298_K_J_per_g_K": 0.467, "mean_on_site_force_constant_N_per_m": {"K": 50, "U": 371, "F": 89}, "rms_displacement_along_one_axis_at_298_K_Å": {"K": 0.121, "U": 0.078, "F": 0.112}, "rms_displacement_along_one_axis_at_0_K_Å": {"K": 0.059, "U": 0.029, "F": 0.064}, "rms_displacement_by_axis_at_298_K_Å": {"K": {"c": 0.143, "perpendicular to c": 0.109}, "U": {"c": 0.068, "perpendicular to c": 0.083}, "F": {"c": 0.111, "perpendicular to c": 0.113}}}, "ground_state": {"method": "r²SCAN+U", "program": "dft", "energy_above_hull_meV_per_atom": 0, "magnetic_order": "antiferromagnetic"}, "notes_on_the_results": {"notes": ["The optical frequencies at Γ are without the shift of the longitudinal modes, which takes none above the highest.", "The zone's boundary is listed only where a wave doubles the cell. The softest mode there has 72% of its kinetic energy on U and 23% on F, and moves the atoms mostly along c. U moves furthest.", "The forces are those of its calculated antiferromagnetic order at 0 K."]}, "run_times": {"this_property": ["r²SCAN+U single point (18 atoms, 180 k-points, spin-polarised): 55 s on 4 vCPUs (AMD EPYC).", "r²SCAN+U single point, 28 runs (spin-polarised): from 70 s (18 atoms, 180 k-points) to 3.4 min (36 atoms, 90 k-points) on 16 vCPUs (AMD EPYC), summing to 66 min.", "PBEsol+U single point, 5 runs (18 atoms, spin-polarised): from 7 s (3×3×3 k-mesh, light settings) to 22 s (180 k-points) on 4 vCPUs (AMD EPYC), summing to 63 s.", "PBEsol+U search for the lowest filling of the orbitals, 2 runs (18 atoms, 18 k-points, spin-polarised, light settings): 7 to 28 s each on 4 vCPUs (AMD EPYC).", "PBEsol+U relaxation (18 atoms, 48 k-points, spin-polarised, 5 steps): 45 s on 4 vCPUs (AMD EPYC).", "PBEsol+U single point with band energies, 2 runs (18 atoms, 180 k-points, spin-polarised): 16 s (bands at 29 k-points) and 22 s (bands at 53 k-points) on 16 vCPUs (AMD EPYC).", "PBEsol+U DFPT permittivity and Born charges with their ground state (18 atoms, 48 k-points, spin-polarised): 72 s on 16 vCPUs (AMD EPYC).", "phonopy, phonon spectrum and thermal properties from given force constants (9 atoms): 2 s on 4 vCPUs (AMD EPYC).", "phonopy, phonon density of states from given force constants (9 atoms): 2 s on 4 vCPUs (AMD EPYC).", "phonopy, phonon dispersion from given force constants (9 atoms): 1 s on 4 vCPUs (AMD EPYC).", "Together these used 18 vCPU-hours."]}}